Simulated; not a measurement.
{"formula": "Y2Cr2C3", "space_group": "C2/m", "property": "phonon-limited electrical resistivity", "method": {"name": "An attempt at harmonic phonons and their coupling to the electrons by linear response in r²SCAN, without spin–orbit coupling, and then at the Boltzmann equation, whose result our own script scales to the converged plasma energy", "program": "dft", "known_error": "In our tests it gave 0.35 to 1.6 times the measured resistivities of 37 compounds, and typically 0.85 times."}, "notes": ["Spin fluctuations are left out, and if they are strong here they would add to the resistivity.", "The remaining notes are on the crystal's structure and ground state.", "r²SCAN can give a metal moments that are too large, or that the real one lacks, and can choose the wrong order."], "caution": "Some of these results are doubtful; see the notes after them.", "values": {"resistivity_300K_microohm_cm": null}, "structure": {"cell": {"a": 10.409, "b": 3.398, "c": 5.547, "beta": 105.75}, "sites": [["Y", "4i", 0.3943, 0, 0.6824], ["Cr", "4i", 0.1562, 0, 0.8906], ["C", "2a", 0, 0, 0], ["C", "4i", 0.2874, 0, 0.2276]], "relaxed_in": "r²SCAN", "starting_structure": "a calculated one from the Materials Project"}, "ground_state": {"method": "r²SCAN", "program": "dft", "energy_above_hull_meV_per_atom": 0, "magnetic_order": "antiferromagnetic"}, "notes_on_the_results": {"notes": ["No value is given. The ground state has moments, which a run in PBEsol didn't keep, and this calculation is of the crystal without them.", "The run's numbers follow all the same. They may be far off.", "The DFT code relaxed the crystal again in r²SCAN, where its volume is 0.8% smaller. Linear response gave its harmonic phonons and their coupling to the electrons, on a mesh that stands for a supercell 12 Å wide. The electrons' smearing of 0.4 eV, with which the phonons were calculated, can hide a weak charge-density wave. For the sums over the Fermi surface, the phonons and their coupling were interpolated onto a much denser mesh.", "By the Boltzmann equation, phonons give a perfect crystal 87.5 μΩ cm at 300 K, as the inverse of its mean conductivity. Its principal values are 64.4 along b, 84.2 at 27° to a and 146 at 42° to c.", "Carriers, in r²SCAN: a plasma energy of 2.66 eV, 0.61 states per eV per atom at the Fermi level, and a root mean square speed of 0.24 × 10⁶ m/s. The plasma energy is a root mean square over directions. Its principal values are 2.09 at 38° to c, 2.74 at 23° to a and 3.07 along b.", "Scattering: λ = 0.60, and λ_tr = 0.65 with each collision counted by how much it turns the current. Half of λ_tr comes from phonons under 26.0 meV. The lifetime, by Drude's formula, is 7.88 fs.", "In μΩ cm, the resistivity is 1207 λ_tr over the square of the plasma energy in eV, times 0.83 for how fully 300 K excites the phonons, and times 0.95 for the rest: the current favours the states that scatter least, and the bands change within kT of the Fermi level. With only the temperature and the phonons' excitation changed, as in Ziman's formula, it rises by 0.438% per K at 300 K, and falls to 9.10 μΩ cm at 77 K, where that formula errs high. Half of the resistivity at 77 K comes from phonons under 14.8 meV.", "The mean free path, weighted by the current, is 2.25 nm. That is so short that a real crystal's resistivity would begin to saturate, below this value. A square wire 8 nm wide along b, the best of three directions at right angles, would have 78.0 μΩ cm, if its walls scatter every electron diffusely. Wires in other directions may differ: in our two tests on cubic metals, they gave up to 7% more in NiAl, and about twice as much in ReO₃.", "By Drude's formula, the resistivity is scaled from the plasma energy on the Fermi surface's mesh to the converged one. The mean free path isn't scaled, and its change with the mesh isn't given. With an eighth of the points on the mesh for the Fermi surface, the resistivity comes out within 1%, and the wire's differs by 1%. The full mesh's density of states is within 3% of the converged one. The phonons' own mesh wasn't refined. At q = (0, 0, 0.5), q = (0.5, 0.5, 0) and q = (1, 0, −0.5) in the reciprocal axes of the cell that is given, where a distortion would double the primitive cell, the phonons are merely interpolated, so an instability there could be missed."]}, "run_times": {"this_property": ["r²SCAN single point (7 atoms, 108 k-points): 6 s on 4 vCPUs (AMD EPYC).", "r²SCAN single point (7 atoms, 972 k-points): 8 s on 16 vCPUs (AMD EPYC).", "r²SCAN relaxation (7 atoms, 432 k-points, 6 steps): 8 s on 16 vCPUs (AMD EPYC).", "r²SCAN DFPT electron–phonon coupling with its ground state, Boltzmann resistivity and Eliashberg equations (7 atoms, 432 k-points, 16-point q-mesh, 8,192-point fine k- and q-mesh): 37 min on 60 vCPUs (Intel Xeon).", "Together these used 37 vCPU-hours."]}}